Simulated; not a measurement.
{"formula": "Rb2LiSbCl6", "space_group": "Fm-3m", "property": "band gap under pressure", "method": {"name": "r²SCAN+rVV10, from cells of slightly less and more volume with the shape and atoms relaxed, at 0 K", "program": "dft", "known_error": "In our tests of r²SCAN on nine mostly stiff crystals without moments, the gap's dE/d ln V was on average 1.0 eV from the measured one and its dE/dP 7 meV per GPa, though a soft crystal's error per GPa can be many times that."}, "notes": ["The slopes leave out spin–orbit coupling, which can change them.", "The remaining notes are on the crystal's structure and ground state.", "The gap of a halide in r²SCAN+rVV10 is typically 25 to 35% too narrow, by our tests.", "With spin–orbit coupling a gap in r²SCAN+rVV10 is usually too narrow, so it needn't be nearer the real one than the gap without."], "caution": "Some of these results are doubtful; see the notes after them.", "structure": {"cell": {"a": 10.284}, "sites": [["Rb", "8c", 0.25, 0.25, 0.25], ["Li", "4a", 0, 0, 0], ["Sb", "4b", 0.5, 0.5, 0.5], ["Cl", "24e", 0.2444, 0, 0]], "relaxed_in": "r²SCAN+rVV10", "starting_structure": "a calculated one from the Materials Project"}, "values": {"gap_slope_with_pressure_meV_per_GPa": -24.8, "gap_slope_with_log_volume_eV": 0.65, "least_direct_gap_slope_with_log_volume_eV": -0.5, "hydrostatic_bulk_modulus_GPa": 26.3}, "ground_state": {"method": "r²SCAN+rVV10", "program": "dft", "energy_above_hull_meV_per_atom": 17, "band_gap_eV": 3.22, "band_gap_with_spin_orbit_eV": 3.0, "magnetic_order": "none"}, "notes_on_the_results": {"notes": ["With 2% less and more volume (steps of 0.02 in ln V), and the shape and atoms relaxed, the pressure changes by +0.56 and −0.50 GPa, which is a bulk modulus of 26.3 GPa.", "The r²SCAN+rVV10 gap changes by −14 meV when squeezed and by +12 meV when stretched, so dE/d ln V is 0.65 eV and dE/dP is −24.8 meV per GPa.", "The least direct gap changes by +10 meV when squeezed and by −10 meV when stretched, so its dE/d ln V is −0.50 eV and its dE/dP is 19.0 meV per GPa.", "A slope of under 1 eV in the volume is within the method's error, so even its sign is unsure."]}, "run_times": {"this_property": ["r²SCAN+rVV10 relaxation in a fixed cell, 3 runs (10 atoms, 5×5×5 k-mesh): from 16 s (2 steps) to 27 s (3 steps) on 4 vCPUs (Intel Xeon), summing to 69 s.", "r²SCAN+rVV10 single point with band energies, 3 runs (10 atoms, 4×4×4 k-mesh, bands at 10 k-points): 11 to 12 s each on 4 vCPUs (Intel Xeon), summing to 34 s.", "Together these used 6.9 vCPU-minutes."]}}